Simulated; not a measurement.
{"formula": "Y4Hf3O12", "space_group": "P-1", "property": "point defect", "of": {"defect": "Dy on Y's site", "site": ["Y", "2i", 0.1909, 0.3888, 0.6822]}, "method": {"name": "HSE06 supercell at one k-point, with the atoms held where r²SCAN left them after a search in PBEsol, and corrected for its size, with the 4f electrons of Dy held in the core, as many as Dy³⁺ has", "program": "VASP 6.6.1, with our DFT code for the band gap and the permittivities, and pydefect 0.10.1 for the correction", "known_error": "This sort of defect wasn't checked systematically, but donors' levels deeper than 0.1 eV were 0.3 eV from measured ones on average, and anion vacancies' 0.5 eV; any level at which the 4f shell of Dy gains or loses an electron is missing, and so is any charge that needs one."}, "notes": ["An electron that might trap itself beside it wasn't sought.", "The remaining notes are on the crystal's structure and ground state.", "The gap in r²SCAN is typically 20 to 30% too narrow, by our tests."], "caution": "Some of these results are doubtful; see the notes after them.", "structure": {"cell": {"a": 6.336, "b": 6.432, "c": 12.714, "alpha": 99.26, "beta": 99.21, "gamma": 99.31}, "sites": [["Y", "2i", 0.1139, 0.1332, 0.4016], ["Y", "2i", 0.1909, 0.3888, 0.6822], ["Y", "2i", 0.2045, 0.3902, 0.1815], ["Y", "2i", 0.358, 0.6951, 0.9483], ["Hf", "2i", 0.1073, 0.1426, 0.9055], ["Hf", "2i", 0.3525, 0.6708, 0.4476], ["Hf", "2i", 0.4911, 0.9929, 0.7467], ["O", "2i", 0.0647, 0.8337, 0.9622], ["O", "2i", 0.0698, 0.4129, 0.8426], ["O", "2i", 0.0916, 0.8182, 0.4615], ["O", "2i", 0.0952, 0.4338, 0.343], ["O", "2i", 0.1796, 0.0545, 0.7165], ["O", "2i", 0.1851, 0.0328, 0.2039], ["O", "2i", 0.3132, 0.402, 0.028], ["O", "2i", 0.3287, 0.423, 0.534], ["O", "2i", 0.4223, 0.076, 0.9046], ["O", "2i", 0.4263, 0.7005, 0.2944], ["O", "2i", 0.4273, 0.6835, 0.7783], ["O", "2i", 0.476, 0.1161, 0.4106]], "relaxed_in": "r²SCAN", "starting_structure": "a guess, made by putting other elements into another crystal's structure, and relaxing or resizing it with learned potentials"}, "values": {"stable_charges": null, "transition_levels": null}, "ground_state": {"method": "r²SCAN", "program": "our DFT code", "energy_above_hull_meV_per_atom": 10, "magnetic_order": "none"}, "notes_on_the_results": {"notes": ["Charges from +2 to −2 were calculated, in a supercell of 114 atoms whose images lie 9.7 Å apart. There, at one mean-value k-point, away from Γ, VASP relaxed 20 defect structures with PBEsol, and then, with r²SCAN, the best at each charge that the defect held. A relaxation stops, often at its first step in the second functional, once it is predicted to gain under 4 meV more in the first or 8 meV in the second, and that gain is counted. One that runs out of steps may have up to 50 meV left. The size correction (after Kumagai and Oba) uses a static permittivity of 17 to 21 by axis. Of three sites it is on the one that is lowest at a charge of 0, by 0.01 and 0.01 eV in PBEsol. Its other charges were started only there, and on another site its levels may differ. Of the four sites that Y has, only three were calculated.", "VASP then ran HSE06 on five of the defect's structures and on the perfect cell, with the atoms held. Those are the states that were stable in r²SCAN or might become so, and the hybrid hasn't tested any other charge. The valence-band top is the perfect cell's highest level, moved by r²SCAN's step from its k-point to the true top, and the gap of 6.1 eV is HSE06's by our DFT code. These values leave out spin–orbit coupling, which hardly changes the ground state's gap.", "Its levels in HSE06 aren't settled, since the study in r²SCAN, with self-interaction taken out, traps a hole on it, and the hybrid binds it less than that study does, and by under 0.6 eV if at all, on a structure from that study.", "Counting from the valence-band top, the study from r²SCAN's energies, in the same gap, has (+1/0) at 0.64 eV; (0/−2) at 5.36 eV. That study's energy at a charge of +1 isn't plain r²SCAN's, whose self-interaction tends to spread a carrier. The trapped hole's energy is taken from its orbital, as calculated in the same structure without that carrier. Not all of that study's levels are settled.", "These further numbers aren't settled. By HSE06's own states, at +2, +1, 0, −1 and −2, (+2/+1) lies 0.16 eV above the valence-band top, (+1/0) lies 0.30 eV above the valence-band top and (0/−2) lies 0.72 eV below the conduction-band bottom.", "The remaining notes are on the crystal's structure and ground state.", "The crystal lies 10 meV per atom above another structure of this formula, one from our own calculations in space group P-1 too but with its atoms arranged differently."]}, "run_times": {"this_property": ["Our DFT code, r²SCAN single point (38 atoms, 24 k-points): 10 s on 16 vCPUs (AMD EPYC).", "Our DFT code, HSE06 single point with band energies (38 atoms, 12 k-points, bands at 6 k-points): 7.8 min on 16 vCPUs (AMD EPYC).", "Our DFT code, r²SCAN single point with band energies (38 atoms, 50 k-points, bands at 4 k-points): 20 s on 16 vCPUs (Intel Xeon).", "Our DFT code, r²SCAN DFPT Γ-point phonons, permittivity and Born charges with their ground state (38 atoms, 24 k-points, further k-points of its own for the field's response): 3.6 min on 16 vCPUs (AMD EPYC).", "pydefect, finite-size charge corrections, 28 runs: 2 to 5 s each on 4 vCPUs (AMD EPYC), summing to 76 s.", "Its runs, timed or not, include those on the perfect crystal, and the semilocal search for the defect's structures."]}}